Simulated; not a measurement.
{"formula": "Ag2Ga2Se3S", "space_group": "C2", "property": "point defect", "of": {"defect": "Se vacancy", "site": ["Se", "4c", 0.2429, 0.2359, 0.2699]}, "method": {"name": "r²SCAN supercell at one k-point, searched from several starting structures in PBEsol, corrected for its size, and set against HSE06's band edges", "program": "VASP 6.6.1, with our DFT code for the band edges and the permittivity, and pydefect 0.10.1 for the correction", "known_error": "Seven anion vacancies' levels were 0.6 eV from measured ones on average; formation energies were 0.5 eV off for Schottky and Frenkel pairs, nearly all in halides, and a like calculation of neutral oxygen vacancies was 0.8 eV off."}, "notes": ["Only the nearest neighbours are listed, so longer bonds may be left out.", "The remaining notes are on the crystal's structure and ground state.", "r²SCAN puts Cu's and Ag's filled d levels too high, so such a compound's gap is typically 0.6 to 1.1 eV too narrow, and can close."], "structure": {"cell": {"a": 12.29, "b": 6.011, "c": 5.883, "beta": 118.43}, "sites": [["Ag", "4c", 0.1139, 0, 0.8276], ["Ga", "4c", 0.1246, 0.4961, 0.3764], ["Se", "2a", 0, 0.7206, 0], ["Se", "4c", 0.2429, 0.2359, 0.2699], ["S", "2b", 0, 0.3002, 0.5]], "relaxed_in": "r²SCAN", "starting_structure": "a calculated one from the Materials Project"}, "values": {"host_band_gap_eV": 1.64, "stable_charges": [2, 0, -1], "transition_levels": [{"charges": "+2/0", "above_valence_band_eV": 0.54, "below_conduction_band_eV": 1.1}, {"charges": "0/-1", "above_valence_band_eV": 1.3, "below_conduction_band_eV": 0.34}], "formation_energy_with_fermi_level_at_valence_band_top_eV": {"+2": 0.55, "+1": 1.81, "0": 1.63, "-1": 2.94, "-2": 4.6}, "formation_energy_with_fermi_level_in_mid_gap_eV": 1.63, "growth_for_these_energies": {"favours_the_defect": "most", "chemical_potentials_from_elements_at_0_K_eV": {"Se": -0.78}, "in_equilibrium_with": ["elemental Ag", "solid AgGaS₂ from the Materials Project", "solid GaSe from the Materials Project"]}, "opposite_growth": {"chemical_potentials_from_elements_at_0_K_eV": {"Se": 0.0}, "in_equilibrium_with": ["elemental Se"], "adds_to_formation_energy_eV": 0.78}, "unpaired_electrons": {"+2": 0, "0": 0, "-1": 1}, "capture_of_a_carrier": {"charge_before": -1, "captures": "hole", "zero_phonon_line_eV": 1.3, "relaxation_energy_eV": 0.23, "mean_phonon_energy_meV": 22, "huang_rhys_factor": 10.6, "classical_barrier_to_nonradiative_capture_eV": 1.23, "emission_peak_if_radiative_eV": 1.07, "emission_width_at_300_K_eV": 0.27}}, "ground_state": {"method": "r²SCAN", "program": "our DFT code", "energy_above_hull_meV_per_atom": 2, "magnetic_order": "none"}, "notes_on_the_results": {"notes": ["Charges from +2 to −2 were calculated, in a supercell of 48 atoms whose images lie 10.9 Å apart. There, at one mean-value k-point, away from Γ, VASP relaxed 14 defect structures with PBEsol, and then, with r²SCAN, the best at each charge that the defect held. A relaxation stops, often at its first step in the second functional, once it is predicted to gain under 4 meV more in the first or 8 meV in the second, and that gain is counted. One that runs out of steps may have up to 50 meV left. The size correction (after Kumagai and Oba) uses a static permittivity of 10.1 to 10.4 by axis. Of two sites it is on the one that is lowest at a charge of +2, by 0.08 eV in PBEsol. Its other charges were started only there, and on another site its levels may differ.", "Aligned by the mean electrostatic potential, HSE06's valence-band top lies 0.39 eV below r²SCAN's, and its conduction-band bottom 0.22 eV above r²SCAN's, whose gap is 1.04 eV with the supercell's settings. Unless it is said below, a deep level stays put while those edges move, so its depth changes by that edge's shift.", "The level (+2/0) takes more than one electron at once (negative U), and there the charge +1 lies 0.71 eV higher.", "At a charge of +2, its 2 nearest Ga (at first 2.41 Å away) move about 0.85 Å outwards, and its 2 nearest Ag (at first 2.63 to 2.71 Å away) move about 0.6 Å outwards. At a charge of 0, one Ag atom nearby moves 1.3 Å towards the site, and then has 1 Ag at 2.72 Å, 1 S at 2.77 Å, 2 Se at 2.80 to 3.22 Å and 2 Ga at 2.92 to 3.04 Å, while one other Ag atom moves 1.2 Å towards the site. At a charge of −1, with one unpaired electron and 57% of the atoms' spin on two Ga, one Se, one S and one Ag, one Ag atom nearby moves 1.5 Å towards the site, and then has 2 Ga at 2.72 to 2.91 Å, 2 Ag at 2.75 to 3.40 Å, 1 Se at 2.83 Å and 1 S at 2.83 Å, while one other Ag atom moves 1.2 Å towards the site.", "These energies put the crystal 2 meV per atom above its competing phases of other formulas, which is within the functional's error, so it is taken as level with them, which narrows the chemical potentials' range or fixes them.", "At a charge of −1 the defect can capture a hole from the valence-band top, which frees 1.30 eV. The atoms then move, by 4.9 amu^½ Å in mass-weighted distance, and give 0.23 eV to phonons, so the emission peaks at 1.07 eV. Of that relaxation, 0.06 eV is the correction for the cell's size, mostly for the ions' polarisation beyond it. The motion and its forces are only those within the cell. By the forces that set off that motion, the phonons' mean energy is 22 meV, and so the Huang–Rhys factor is 11. That makes the band 0.17 eV wide at half its height in the cold, and 0.27 eV at 300 K. The two states' parabolas cross 1.2 eV up, which is the classical barrier to capture without light. Any error in HSE06's gap passes into these energies. Stiff modes rule the phonons' mean energy, so the Huang–Rhys factor is a lower bound. In our tests in GaN, this method's emission peaks were 0.15 to 0.9 eV too low."]}, "run_times": {"this_property": ["Our DFT code, r²SCAN single point (8 atoms, 60 k-points): 11 s on 4 vCPUs (AMD EPYC).", "Our DFT code, HSE06 single point with band energies (8 atoms, 75 k-points, bands at 1 k-point): 1.7 min on 16 vCPUs (AMD EPYC).", "Our DFT code, r²SCAN single point with band energies (8 atoms, 5×5×5 k-mesh, bands at 4 k-points): 20 s on 4 vCPUs (AMD EPYC).", "Our DFT code, r²SCAN DFPT Γ-point phonons, permittivity and Born charges with their ground state (8 atoms, 135 k-points, 594-point k-mesh for the density and further k-points of its own for the field's response): 5.2 min on 16 vCPUs (AMD EPYC).", "pydefect, finite-size charge corrections, 19 runs: 2 to 3 s each on 4 vCPUs, summing to 42 s.", "Its runs, timed or not, include those on the perfect crystal, and any on an element, but not those behind its hull of competing phases."]}}